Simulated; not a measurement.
{"formula": "TiSn7O16", "space_group": "Immm", "property": "point defect", "of": {"defect": "Sn vacancy", "site": ["Sn", "4i", 0, 0, 0.2474]}, "method": {"name": "HSE06 supercell at one k-point, with the atoms held where r²SCAN left them after a search in PBEsol, and corrected for its size", "program": "VASP 6.6.1, with our DFT code for the band gap and the permittivities, and pydefect 0.10.1 for the correction", "known_error": "This sort of defect wasn't checked systematically, but donors' levels deeper than 0.1 eV were 0.3 eV from measured ones on average, and anion vacancies' 0.5 eV; it binds localised holes less deeply than our study in r²SCAN, by up to 2 eV in the widest gaps."}, "notes": ["The remaining notes are on the crystal's structure and ground state.", "The gap in r²SCAN is typically 20 to 30% too narrow, by our tests."], "caution": "Some of these results are doubtful; see the notes after them.", "structure": {"cell": {"a": 6.7, "b": 6.708, "c": 12.692}, "sites": [["Ti", "2a", 0, 0, 0], ["Sn", "2c", 0.5, 0.5, 0], ["Sn", "4i", 0, 0, 0.2474], ["Sn", "4j", 0.5, 0, 0.1236], ["Sn", "4j", 0.5, 0, 0.3757], ["O", "4e", 0.2988, 0, 0], ["O", "4f", 0.1955, 0.5, 0], ["O", "8l", 0, 0.1904, 0.1189], ["O", "8l", 0, 0.1944, 0.374], ["O", "8m", 0.3058, 0, 0.2499]], "relaxed_in": "r²SCAN", "starting_structure": "an ordered model of a disordered alloy, made by putting other elements into a structure from the Materials Project or the Crystallography Open Database and relaxing it with the learned potential PET-OMat"}, "values": {"stable_charges": null, "transition_levels": null}, "ground_state": {"method": "r²SCAN", "program": "our DFT code", "energy_above_hull_meV_per_atom": 15, "magnetic_order": "none"}, "notes_on_the_results": {"notes": ["Charges from +4 to −4 were calculated, in a supercell of 96 atoms whose images lie 9.5 Å apart. There, at one mean-value k-point, away from Γ, VASP relaxed 82 defect structures with PBEsol, and then, with r²SCAN, the best at each charge that the defect held. A relaxation stops, often at its first step in the second functional, once it is predicted to gain under 4 meV more in the first or 8 meV in the second, and that gain is counted. One that runs out of steps may have up to 50 meV left. The size correction (after Kumagai and Oba) uses a static permittivity of 13.3 to 18.1 by axis. Of three sites it is on the one that is lowest at a charge of −4, by 0.12 and 1.41 eV in PBEsol. Its other charges were started only there, and on another site its levels may differ. Of the four sites that Sn has, only three were calculated.", "VASP then ran HSE06 on ten of the defect's structures and on the perfect cell, with the atoms held. Those are the states that were stable in r²SCAN or might become so, and the hybrid hasn't tested any other charge. The valence-band top is the perfect cell's highest level, moved by r²SCAN's step from its k-point to the true top, and the gap of 3.4 eV is HSE06's by our DFT code. These values leave out spin–orbit coupling, which hardly changes the ground state's gap.", "Its levels in HSE06 aren't settled, since not every run finished soundly.", "Counting from the valence-band top, the study from r²SCAN's energies, in the same gap, has (+4/+3) at 0.55 eV; (+3/+1) at 0.61 eV; (+1/0) at 1.22 eV; (0/−3) at 1.73 eV; (−3/−4) at 2.07 eV. That study's energy at a charge of −3 isn't plain r²SCAN's, whose self-interaction tends to spread a carrier. The trapped hole's energy is taken from its orbital, as calculated in the same structure without that carrier. Not all of that study's levels are settled.", "These further numbers aren't settled. By HSE06's own states, at +4, +3, +1, 0, −1, −2, −3 and −4, (+4/+1) lies 0.71 eV above the valence-band top, (+1/0) lies 0.87 eV above the valence-band top, (0/−3) lies 1.52 eV below the conduction-band bottom and (−3/−4) lies 1.49 eV below the conduction-band bottom."]}, "run_times": {"this_property": ["Our DFT code, r²SCAN single point (24 atoms, 32 k-points): 19 s on 4 vCPUs (Intel Xeon).", "Our DFT code, HSE06 single point (24 atoms, 32 k-points): 62 s on 16 vCPUs (AMD EPYC).", "Our DFT code, r²SCAN single point with band energies (24 atoms, 75 k-points, bands at 4 k-points): 23 s on 4 vCPUs (Intel Xeon).", "Our DFT code, r²SCAN DFPT Γ-point phonons, permittivity and Born charges with their ground state (24 atoms, 72 k-points, further k-points of its own for the field's response): 95 s on 16 vCPUs (AMD EPYC).", "pydefect, finite-size charge corrections, 93 runs: 2 to 9 s each on 4 vCPUs, summing to 4.3 min.", "Its runs, timed or not, include those on the perfect crystal, and the semilocal search for the defect's structures."]}}